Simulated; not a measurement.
{"reaction": "BiH2(iBu) → BiH2 + iBu", "what": "Loss of iBu from dihydrido(isobutyl)bismuth as a radical, in the gas", "ligands": {"iBu": "isobutyl"}, "about": "Each species is calculated as one uncharged molecule in vacuum, in its lowest form found, whatever its form in a real solid, liquid or vapour. Molecules are chosen to fill series, and some have never been made.", "series": ["Loss of iBu from MH2(iBu) as a radical, in the gas", "Loss of X from BiH2X as a radical, in the gas", "Loss of iBu from Bi(iBu)Z2 as a radical, in the gas"], "method": {"program": "The DFT code, in Gaussian basis sets, with all electrons and scalar relativity (X2C).", "structures": "Shapes, conformers and spins were searched with the learned potential OrbMol-v2. The lowest few of each spin were then relaxed in PBE0-D3(BJ), which also gave the harmonic vibrations. That used x2c-TZVPPall on C and H, and the energies' basis on other atoms.", "energies": "Single points on those structures, each with a search for lower electronic states, in x2c-TZVPPall (quadruple zeta from K on) with added diffuse functions, and with no counterpoise correction. Open shells are unrestricted, and so is a singlet where that lowers it. Each species has the spin that is lowest in ωB97M-V, which is the main method. ωB97M(2) is a double hybrid.", "CCSD(T)": "On restricted Hartree–Fock orbitals, in x2c-TZVPPall, plus MP2's change on going to x2c-QZVPPall with added diffuse functions. Hf to Hg instead have cc-pwCVTZ-PP and cc-pwCVQZ-PP, with core potentials. The valence is correlated, with any shells just under it, and the rest is frozen. It isn't extrapolated to a complete basis.", "thermal_terms": "An ideal gas at 1 bar, of rigid rotors with PBE0-D3(BJ)'s unscaled harmonic vibrations. The entropy of modes under about 100 cm⁻¹ is damped by Grimme's formula. Only one conformer counts, so entropies and free energies of floppy molecules are rough. All the methods share these terms, and the spin–orbit shift.", "charges_and_bond_orders": "Intrinsic charges and spin populations come from the DFT code's own form of intrinsic atomic orbitals, and bond orders are Wiberg–Mayer indices in similar orbitals.", "spin_orbit_coupling": "Its shift is that of self-consistent two-component PBE0, in a triple-zeta basis with spin–orbit core potentials on heavy atoms. A light degenerate radical has its first-order lowering instead, and a free F, Cl or Br atom has its hydride's shift plus that lowering (an atom's from the DFT code's built-in PBE atom)."}, "check_against_measurements": "This reaction counts as unchecked, as the check had too few cases like it. On 36 measured main-group bond enthalpies (nearly all to H, halogens or alkyls, and none of them to Ga or In), ωB97M-V is off by a mean of 10 kJ/mol (3.1%), and passes the marks that were set beforehand.", "check_of_the_search": "Of 139 random reactions that were searched again, with 2.5 times the effort and other random starts, 0 of 263 species and 2 of 32 saddles came out over 4 kJ/mol lower. The largest fall in a barrier was 41 kJ/mol (13%). The reaction enthalpies moved by a mean of 0.1 kJ/mol (0.04%). That leaves out 1 whose repeat hadn't ended.", "products_less_reactants": {"enthalpy_at_298_K_kJ_per_mol": {"ωB97M-V": 192.3, "PBE0-D3(BJ)": 190.4, "r²SCAN-D4": 173.7, "ωB97M(2)": 200.5, "CCSD(T)": 198.6}, "agreement": "The 5 values agree on its sign. They span 27 kJ/mol, or 14% of ωB97M-V's.", "its_parts_kJ_per_mol": {"ωB97M-V electronic energy": 214.1, "spin–orbit shift": -7.6, "PBE0-D3(BJ) zero-point energy": -19.0, "heating to 298 K": 4.7}, "PBE0-D3(BJ)_entropy_at_298_K_J_per_mol_K": 173, "ωB97M-V_Gibbs_energy_at_1_bar_kJ_per_mol": {"298 K": 141, "500 K": 105, "700 K": 69}, "D3(BJ)_dispersion's_part_of_PBE0's_value_kJ_per_mol": 13.4}, "the_broken_bond_in_PBE0-D3(BJ)": {"ligand": "iBu", "distances_Å": {"Bi–C": 2.279}, "bond_order": 0.94, "relaxed_force_constant_N_per_m": 163, "ligand's_intrinsic_charge_e": -0.17, "ligand's_Bader_charge_e": -0.25, "electronic_energy_to_part_the_unrelaxed_fragments_kJ_per_mol": 239, "their_relaxation_afterwards_kJ_per_mol": {"the rest": 0, "the ligand": -27}}, "ceilings_on_the_rate": {"method": "A rough ceiling, as no path was searched: the equilibrium constant, times the rate at which the two products would rejoin if every collision of hard spheres 5 Å across did so, and at most kT/h. A barrier to rejoining, a change of spin or the need to line up makes the real rate lower, perhaps by powers of ten. It's the forward rate alone, in the high-pressure limit, so a small molecule at a reactor's pressure can be far slower, and a surface far faster. The rates aren't checked against measurements, and an error of 10 kJ/mol changes one 8-fold at 300 °C. The methods share their entropies, whose error can be tenfold too, and isn't in the spread.", "200 °C": {"log10_of_the_rate_per_s": {"ωB97M-V": -2.3, "PBE0-D3(BJ)": -2.1, "r²SCAN-D4": -0.3, "ωB97M(2)": -3.2, "CCSD(T)": -3.0}, "spread_across_methods_in_powers_of_ten": 3.0, "in_ωB97M-V": {"set_by": "the products' parting", "ΔH_kJ_per_mol": 192, "log10_of_the_prefactor_of_exp(−ΔH/RT)_per_s": 18.9}}, "300 °C": {"log10_of_the_rate_per_s": {"ωB97M-V": 1.4, "PBE0-D3(BJ)": 1.5, "r²SCAN-D4": 3.1, "ωB97M(2)": 0.6, "CCSD(T)": 0.8}, "spread_across_methods_in_powers_of_ten": 2.4, "in_ωB97M-V": {"set_by": "the products' parting", "ΔH_kJ_per_mol": 192, "log10_of_the_prefactor_of_exp(−ΔH/RT)_per_s": 18.8}}, "400 °C": {"log10_of_the_rate_per_s": {"ωB97M-V": 4.0, "PBE0-D3(BJ)": 4.1, "r²SCAN-D4": 5.4, "ωB97M(2)": 3.3, "CCSD(T)": 3.5}, "spread_across_methods_in_powers_of_ten": 2.1, "in_ωB97M-V": {"set_by": "the products' parting", "ΔH_kJ_per_mol": 191, "log10_of_the_prefactor_of_exp(−ΔH/RT)_per_s": 18.8}}}, "species": [{"species": "BiH2(iBu)", "name": "dihydrido(isobutyl)bismuth", "formula": "C4H11Bi", "spin": "singlet", "starts_relaxed": {"by the learned potential": 32, "by DFT, until clearly higher": 3}, "in_PBE0-D3(BJ)": {"bonds_to_the_centre": [{"ligand": "H", "count": 2, "distances_Å": {"Bi–H": 1.789}, "bond_order": 0.98, "relaxed_force_constant_N_per_m": 195, "ligand's_intrinsic_charge_e": -0.11}, {"ligand": "iBu", "count": 1, "distances_Å": {"Bi–C": 2.279}, "bond_order": 0.94, "relaxed_force_constant_N_per_m": 163, "ligand's_intrinsic_charge_e": -0.17}], "angles_degrees": {"C–Bi–H": [91, 93], "H–Bi–H": [90]}, "centre's_charge_e": {"intrinsic": 0.38, "Bader": 0.84}, "dipole_moment_D": 1.23, "highest_filled_level_eV": -6.87, "orbital_gap_eV": 6.41, "zero_point_energy_kJ_per_mol": 351.7, "entropy_at_298_K_J_per_mol_K": 383, "strongest_harmonic_infrared_bands_[cm⁻¹,km/mol]": [[1337, 36], [1814, 506], [3033, 34], [3104, 76], [3121, 51]], "atoms_Å": "Bi 0.000 0.000 0.000; H -1.283 1.226 -0.229; H -1.171 -1.306 -0.356; C 0.298 -2.453 2.573; C 0.477 -1.010 3.021; C 1.941 -0.600 2.975; C -0.412 -0.054 2.241; H 0.864 -3.136 3.209; H -0.752 -2.752 2.602; H 0.652 -2.592 1.547; H 0.155 -0.952 4.071; H 2.551 -1.249 3.605; H 2.337 -0.667 1.957; H 2.077 0.428 3.317; H -0.272 0.976 2.574; H -1.466 -0.306 2.349"}}, {"species": "BiH2", "name": "bismuth dihydride", "formula": "H2Bi", "spin": "doublet", "⟨S²⟩_in_ωB97M-V": 0.753, "starts_relaxed": {"by the learned potential": 8, "by DFT, until clearly higher": 3}, "in_PBE0-D3(BJ)": {"bonds_to_the_centre": [{"ligand": "H", "count": 2, "distances_Å": {"Bi–H": 1.788}, "bond_order": 0.99, "relaxed_force_constant_N_per_m": 197, "ligand's_intrinsic_charge_e": -0.09}], "angles_degrees": {"H–Bi–H": [90]}, "centre's_charge_e": {"intrinsic": 0.19, "Bader": 0.57}, "centre's_intrinsic_spin_population": 1.06, "dipole_moment_D": 0.89, "highest_filled_level_eV": -6.08, "orbital_gap_eV": 3.09, "zero_point_energy_kJ_per_mol": 26.5, "entropy_at_298_K_J_per_mol_K": 243, "strongest_harmonic_infrared_bands_[cm⁻¹,km/mol]": [[773, 23], [1827, 461]], "atoms_Å": "Bi 0.000 0.000 0.000; H -1.733 -0.134 -0.418; H 0.311 -1.560 -0.816"}}, {"species": "iBu", "name": "isobutyl radical", "formula": "C4H9", "smiles": "[CH2]C(C)C", "spin": "doublet", "⟨S²⟩_in_ωB97M-V": 0.753}], "run_times": ["search over shapes, conformers and spins, with the learned potential OrbMol-v2, 3 runs (3 to 16 atoms): 12 to 70 s each on 4 vCPUs (AMD EPYC).", "PBE0-D3(BJ) relaxations and vibrations, in the DFT code (16 atoms): 204 s on 8 vCPUs (AMD EPYC).", "single points in four functionals, with PBE0's charges and bond orders, in the DFT code (16 atoms): 106 s on 8 vCPUs (AMD EPYC).", "PBE0-D3(BJ) relaxations and vibrations, in the DFT code, 2 runs (3 to 13 atoms): 43 to 92 s each on 4 vCPUs (AMD EPYC).", "single points in four functionals, with PBE0's charges and bond orders, in the DFT code, 2 runs (3 to 13 atoms): 35 s each on 4 vCPUs (AMD EPYC).", "PBE0 single points without and with spin–orbit coupling, in the DFT code, 3 runs (3 to 16 atoms): 5 to 27 s each on 4 vCPUs (AMD EPYC).", "CCSD(T) in a triple-zeta basis, and MP2 in a quadruple-zeta one, in the DFT code (16 atoms): 91 s on 16 vCPUs (AMD EPYC).", "CCSD(T) in a triple-zeta basis, and MP2 in a quadruple-zeta one, in the DFT code (3 atoms): 8 s on 4 vCPUs (AMD EPYC).", "CCSD(T) in a triple-zeta basis, and MP2 in a quadruple-zeta one, in the DFT code (13 atoms): 80 s on 8 vCPUs (AMD EPYC).", "PBE0-D3(BJ) single points of the two unrelaxed fragments, in the DFT code (3 atoms): 8 s on 4 vCPUs (AMD EPYC)."]}